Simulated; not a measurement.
{"series": "Guests between the atoms in As2Te3 (C2/m)", "what_changes": "the guest", "about": "These values are gathered from the members' own records, and the series may have further members that aren't given here. A pair of members is compared in the methods that have both. The methods disagree on it if two put it in opposite orders, each by more than any stated margin, and it's otherwise too close to tell if one is within that margin. Signs are counted likewise. A percentage is null where the mean size is within the margin. Agreement between methods doesn't show that they're right.", "quantities": [{"quantity": "the donor level, at which it stops being positive, in eV below the conduction-band bottom", "methods_and_checks": ["Each member is one guest atom in a supercell at one k-point, corrected for the cell's size, and usually by a larger cell in r²SCAN, which in narrow gaps has four. With VASP its structures were searched for in PBEsol and relaxed in r²SCAN, with rVV10 where that is named. The hybrids HSE06 and DD-RSH-CAM, in our DFT code, start mainly from those and from each other's, and r²SCAN's levels are set against HSE06's band edges, so the three aren't independent. Spin–orbit coupling is left out. Where an element has several sites, members may be on different ones. A value that isn't settled is left out, and the members' own records have further doubts. On 104 measured levels r²SCAN was 14% of the gap off on average, which passed our mark. It missed on 3d metals on a site and in Ge. On 105 measured levels HSE06 was 13% of the gap off on average, which passed our mark. It missed on 3d metals on a site, on interstitials and in Ge. On 98 measured levels DD-RSH-CAM was 16% of the gap off on average, which passed our mark. It missed on 3d metals on a site, on interstitials, in Ge, on single acceptors, on interstitial hydrogen and on 3d metals. The tests of the method as it's run here weren't blind: the calculation, and our rules for which values count, were refined after results on those cases had been seen, though nothing was fitted to them. In earlier blind tests against measurement, all three passed our mark on hydrogen and missed it on single donors, and r²SCAN passed it on 3d metals and missed it on single acceptors. A level in the gap is never negative, so the tally of signs says nothing here."], "members": [{"member": "H", "note": "It is (+1/−1) in each method.", "r²SCAN+rVV10": 0.3, "HSE06": 0.24, "DD-RSH-CAM": 0.27}, {"member": "Li", "note": "A hydrogen-like model gives it in each method.", "r²SCAN+rVV10": 0.0, "HSE06": 0.0, "DD-RSH-CAM": 0.0}, {"member": "Mg", "note": "It is (+2/0) in each method. At a charge of 0 it has taken one As's site in r²SCAN+rVV10, so the atom without a site is the host's.", "r²SCAN+rVV10": 0.03, "HSE06": 0.06, "DD-RSH-CAM": 0.01}, {"member": "Si", "note": "It is (+2/0) in each method. It was also given starting structures that our other runs suggested, which other members may have lacked. At a charge of +2 and 0 it has taken one As's site in r²SCAN+rVV10, so the atom without a site is the host's.", "r²SCAN+rVV10": 0.19, "HSE06": 0.14, "DD-RSH-CAM": 0.12}, {"member": "Mn", "note": "It is (+2/−1) in r²SCAN+rVV10. It isn't settled in HSE06 and DD-RSH-CAM. It was also given starting structures that our other runs suggested, which other members may have lacked. At a charge of −1 it has taken one As's site in r²SCAN+rVV10, so the atom without a site is the host's.", "r²SCAN+rVV10": 0.19}, {"member": "Co", "note": "It is (+2/0) in HSE06. A spread carrier makes it less sure in HSE06. It isn't settled in r²SCAN+rVV10 and DD-RSH-CAM. It was also given starting structures that our other runs suggested, which other members may have lacked.", "HSE06": 0.14}, {"member": "Ni", "note": "It is (+2/0) in r²SCAN+rVV10. A spread carrier makes it less sure in DD-RSH-CAM.", "r²SCAN+rVV10": 0.75, "HSE06": 0.52, "DD-RSH-CAM": 0.26}, {"member": "Zn", "note": "It is (+2/0) in each method.", "r²SCAN+rVV10": 0.37, "HSE06": 0.32, "DD-RSH-CAM": 0.3}, {"member": "Ru", "note": "It is (+2/0) in each method.", "r²SCAN+rVV10": 0.37, "HSE06": 0.32, "DD-RSH-CAM": 0.26}, {"member": "Pd", "note": "It isn't settled in r²SCAN+rVV10.", "HSE06": 0.57, "DD-RSH-CAM": 0.51}, {"member": "Ag", "note": "A hydrogen-like model gives it in each method.", "r²SCAN+rVV10": 0.0, "HSE06": 0.0, "DD-RSH-CAM": 0.0}, {"member": "Pt", "note": "It isn't settled in r²SCAN+rVV10 and HSE06. It was also given starting structures that our other runs suggested, which other members may have lacked. At a charge of +4 it has taken one As's site in r²SCAN+rVV10, so the atom without a site is the host's.", "DD-RSH-CAM": 0.47}], "agreement": {"margin": 0.05, "all methods": {"on_each_member's_sign": {"agree": 6, "disagree": 0, "too_close_to_tell": 3}, "on_each_pair's_order": {"agree": 26, "disagree": 0, "too_close_to_tell": 10}}, "DD-RSH-CAM against HSE06": {"on_each_member's_sign": {"agree": 6, "disagree": 0, "too_close_to_tell": 3}, "on_each_pair's_order": {"agree": 26, "disagree": 0, "too_close_to_tell": 10}, "mean_difference": -0.0489, "mean_absolute_difference_as_percent_of_the_mean_size": 23.0, "mean_absolute_difference_in_changes_between_members_as_percent_of_their_mean_size": 32.8}, "r²SCAN+rVV10 against HSE06": {"on_each_member's_sign": {"agree": 5, "disagree": 0, "too_close_to_tell": 3}, "on_each_pair's_order": {"agree": 24, "disagree": 0, "too_close_to_tell": 4}, "mean_difference": 0.0512, "mean_absolute_difference_as_percent_of_the_mean_size": 29.4, "mean_absolute_difference_in_changes_between_members_as_percent_of_their_mean_size": 37.1}}}, {"quantity": "the acceptor level, at which it turns negative, in eV above the valence-band top", "methods_and_checks": ["Each member is one guest atom in a supercell at one k-point, corrected for the cell's size, and usually by a larger cell in r²SCAN, which in narrow gaps has four. With VASP its structures were searched for in PBEsol and relaxed in r²SCAN, with rVV10 where that is named. The hybrids HSE06 and DD-RSH-CAM, in our DFT code, start mainly from those and from each other's, and r²SCAN's levels are set against HSE06's band edges, so the three aren't independent. Spin–orbit coupling is left out. Where an element has several sites, members may be on different ones. A value that isn't settled is left out, and the members' own records have further doubts. On 104 measured levels r²SCAN was 14% of the gap off on average, which passed our mark. It missed on 3d metals on a site and in Ge. On 105 measured levels HSE06 was 13% of the gap off on average, which passed our mark. It missed on 3d metals on a site, on interstitials and in Ge. On 98 measured levels DD-RSH-CAM was 16% of the gap off on average, which passed our mark. It missed on 3d metals on a site, on interstitials, in Ge, on single acceptors, on interstitial hydrogen and on 3d metals. The tests of the method as it's run here weren't blind: the calculation, and our rules for which values count, were refined after results on those cases had been seen, though nothing was fitted to them. In earlier blind tests against measurement, all three passed our mark on hydrogen and missed it on single donors, and r²SCAN passed it on 3d metals and missed it on single acceptors. A level in the gap is never negative, so the tally of signs says nothing here."], "members": [{"member": "H", "note": "It is (+1/−1) in each method.", "r²SCAN+rVV10": 0.46, "HSE06": 0.49, "DD-RSH-CAM": 0.33}, {"member": "Li", "note": "None was found in each method."}, {"member": "Mg", "note": "None is counted, though there may be one, in each method. At a charge of 0 it has taken one As's site in r²SCAN+rVV10, so the atom without a site is the host's."}, {"member": "Si", "note": "None is counted, though there may be one, in each method. It was also given starting structures that our other runs suggested, which other members may have lacked. At a charge of +2 and 0 it has taken one As's site in r²SCAN+rVV10, so the atom without a site is the host's."}, {"member": "Mn", "note": "It is (+2/−1) in r²SCAN+rVV10. It isn't settled in HSE06 and DD-RSH-CAM. It was also given starting structures that our other runs suggested, which other members may have lacked. At a charge of −1 it has taken one As's site in r²SCAN+rVV10, so the atom without a site is the host's.", "r²SCAN+rVV10": 0.57}, {"member": "Co", "note": "It isn't settled in DD-RSH-CAM. It was also given starting structures that our other runs suggested, which other members may have lacked.", "r²SCAN+rVV10": 0.6, "HSE06": 0.62}, {"member": "Ni", "note": "None is counted, though there may be one, in each method."}, {"member": "Zn", "note": "None was found in each method."}, {"member": "Ru", "note": "None is counted, though there may be one, in each method."}, {"member": "Pd", "note": "None is counted, though there may be one, in DD-RSH-CAM. It isn't settled in r²SCAN+rVV10 and HSE06."}, {"member": "Ag", "note": "None is counted, though there may be one, in each method."}], "agreement": {"margin": 0.05, "all methods": {"on_each_member's_sign": {"agree": 2, "disagree": 0}, "on_each_pair's_order": {"agree": 1, "disagree": 0}}, "HSE06 against r²SCAN+rVV10": {"on_each_member's_sign": {"agree": 2, "disagree": 0}, "on_each_pair's_order": {"agree": 1, "disagree": 0}, "mean_difference": 0.025, "mean_absolute_difference_as_percent_of_the_mean_size": 4.7, "mean_absolute_difference_in_changes_between_members_as_percent_of_their_mean_size": 7.1}}}, {"quantity": "formation energy from the elements at 0 K, with the Fermi level in mid-gap, in eV", "methods_and_checks": ["The guest comes from its element at 0 K, and any atom that it replaces returns to its own, so no compound limits their chemical potentials. The Fermi level is in the middle of HSE06's gap, and each method has its own lowest charge there. The elements have r²SCAN's structures and magnetic orders in each method, but for weak moments and moves worth under 0.05 eV, and any change that r²SCAN found in a larger supercell is added in each. Unless it's noted otherwise, the r²SCAN and rev-vdW-DF2 values are VASP's, shifted by our DFT code's difference from it on single points in r²SCAN. The HSE06 value comes from the same code and supercells as its levels, with no dispersion forces. The rev-vdW-DF2 value comes from single points in VASP on r²SCAN's structures and spins, at each charge within 0.5 eV of the lowest in r²SCAN. HSE06's and rev-vdW-DF2's formation energies haven't been checked against measurements."], "members": [{"member": "H", "r²SCAN+rVV10": 0.73, "HSE06": 0.67, "rev-vdW-DF2": 0.79}, {"member": "Li", "r²SCAN+rVV10": -1.23, "HSE06": -1.22, "rev-vdW-DF2": -1.14}, {"member": "Mg", "note": "At a charge of 0 it has taken one As's site in r²SCAN+rVV10, so the atom without a site is the host's.", "r²SCAN+rVV10": -0.98, "HSE06": -0.96, "rev-vdW-DF2": -0.87}, {"member": "Si", "note": "It was also given starting structures that our other runs suggested, which other members may have lacked. At a charge of +2 and 0 it has taken one As's site in r²SCAN+rVV10, so the atom without a site is the host's.", "r²SCAN+rVV10": 0.62, "HSE06": 0.53, "rev-vdW-DF2": 0.56}, {"member": "Mn", "note": "It was also given starting structures that our other runs suggested, which other members may have lacked. At a charge of −1 it has taken one As's site in r²SCAN+rVV10, so the atom without a site is the host's.", "r²SCAN+rVV10": -0.33, "rev-vdW-DF2": 0.37}, {"member": "Co", "note": "HSE06's value rests on elemental Co, and a hybrid is poorly suited to a magnetic metal. It was also given starting structures that our other runs suggested, which other members may have lacked.", "HSE06": 0.1}, {"member": "Ni", "note": "HSE06's value rests on elemental Ni, and a hybrid is poorly suited to a magnetic metal.", "r²SCAN+rVV10": 0.18, "HSE06": 0.09, "rev-vdW-DF2": 0.13}, {"member": "Zn", "note": "The charge in mid-gap is +2 in r²SCAN+rVV10, +2 in HSE06, 0 in rev-vdW-DF2.", "r²SCAN+rVV10": 0.06, "HSE06": -0.04, "rev-vdW-DF2": 0.12}, {"member": "Ru", "note": "HSE06's value rests on elemental Ru, and a hybrid is poorly suited to a metal with partly filled d bands.", "r²SCAN+rVV10": 0.69, "HSE06": 0.16, "rev-vdW-DF2": 0.75}, {"member": "Ag", "r²SCAN+rVV10": 0.47, "HSE06": 0.39, "rev-vdW-DF2": 0.44}], "agreement": {"margin": 0.1, "all methods": {"on_each_member's_sign": {"agree": 6, "disagree": 1, "too_close_to_tell": 2}, "on_each_pair's_order": {"agree": 28, "disagree": 4, "too_close_to_tell": 4}}, "HSE06 against r²SCAN+rVV10": {"on_each_member's_sign": {"agree": 6, "disagree": 0, "too_close_to_tell": 2}, "on_each_pair's_order": {"agree": 24, "disagree": 1, "too_close_to_tell": 3}, "mean_difference": -0.115, "mean_absolute_difference_as_percent_of_the_mean_size": 19.8, "mean_absolute_difference_in_changes_between_members_as_percent_of_their_mean_size": 18.7}, "rev-vdW-DF2 against r²SCAN+rVV10": {"on_each_member's_sign": {"agree": 7, "disagree": 1, "too_close_to_tell": 1}, "on_each_pair's_order": {"agree": 30, "disagree": 2, "too_close_to_tell": 4}, "mean_difference": 0.104, "mean_absolute_difference_as_percent_of_the_mean_size": 23.1, "mean_absolute_difference_in_changes_between_members_as_percent_of_their_mean_size": 24.8}}}, {"quantity": "its charge with the Fermi level in mid-gap", "methods_and_checks": ["Each member is one guest atom in a supercell at one k-point, corrected for the cell's size, and usually by a larger cell in r²SCAN, which in narrow gaps has four. With VASP its structures were searched for in PBEsol and relaxed in r²SCAN, with rVV10 where that is named. The hybrids HSE06 and DD-RSH-CAM, in our DFT code, start mainly from those and from each other's, and r²SCAN's levels are set against HSE06's band edges, so the three aren't independent. Spin–orbit coupling is left out. Where an element has several sites, members may be on different ones. A value that isn't settled is left out, and the members' own records have further doubts. On 104 measured levels r²SCAN was 14% of the gap off on average, which passed our mark. It missed on 3d metals on a site and in Ge. On 105 measured levels HSE06 was 13% of the gap off on average, which passed our mark. It missed on 3d metals on a site, on interstitials and in Ge. On 98 measured levels DD-RSH-CAM was 16% of the gap off on average, which passed our mark. It missed on 3d metals on a site, on interstitials, in Ge, on single acceptors, on interstitial hydrogen and on 3d metals. The tests of the method as it's run here weren't blind: the calculation, and our rules for which values count, were refined after results on those cases had been seen, though nothing was fitted to them. In earlier blind tests against measurement, all three passed our mark on hydrogen and missed it on single donors, and r²SCAN passed it on 3d metals and missed it on single acceptors. In the tallies, a charge of 0 or two equal charges count as too close to tell."], "members": [{"member": "H", "r²SCAN+rVV10": 1.0, "HSE06": 1.0, "DD-RSH-CAM": 1.0}, {"member": "Li", "r²SCAN+rVV10": 1.0, "HSE06": 1.0, "DD-RSH-CAM": 1.0}, {"member": "Mg", "note": "At a charge of 0 it has taken one As's site in r²SCAN+rVV10, so the atom without a site is the host's.", "r²SCAN+rVV10": 2.0, "HSE06": 2.0, "DD-RSH-CAM": 2.0}, {"member": "Si", "note": "It was also given starting structures that our other runs suggested, which other members may have lacked. At a charge of +2 and 0 it has taken one As's site in r²SCAN+rVV10, so the atom without a site is the host's.", "r²SCAN+rVV10": 2.0, "HSE06": 2.0, "DD-RSH-CAM": 2.0}, {"member": "Mn", "note": "It was also given starting structures that our other runs suggested, which other members may have lacked. At a charge of −1 it has taken one As's site in r²SCAN+rVV10, so the atom without a site is the host's.", "r²SCAN+rVV10": 2.0}, {"member": "Co", "note": "It was also given starting structures that our other runs suggested, which other members may have lacked.", "HSE06": 2.0}, {"member": "Ni", "r²SCAN+rVV10": 0.0, "HSE06": 0.0, "DD-RSH-CAM": 1.0}, {"member": "Zn", "r²SCAN+rVV10": 2.0, "HSE06": 2.0, "DD-RSH-CAM": 2.0}, {"member": "Ru", "r²SCAN+rVV10": 2.0, "HSE06": 2.0, "DD-RSH-CAM": 2.0}, {"member": "Pd", "DD-RSH-CAM": 0.0}, {"member": "Ag", "r²SCAN+rVV10": 1.0, "HSE06": 1.0, "DD-RSH-CAM": 1.0}], "agreement": {"all methods": {"on_each_member's_sign": {"agree": 7, "disagree": 0, "too_close_to_tell": 1}, "on_each_pair's_order": {"agree": 16, "disagree": 0, "too_close_to_tell": 12}}, "HSE06 against r²SCAN+rVV10": {"on_each_member's_sign": {"agree": 7, "disagree": 0, "too_close_to_tell": 1}, "on_each_pair's_order": {"agree": 19, "disagree": 0, "too_close_to_tell": 9}, "mean_difference": 0.0, "mean_absolute_difference_as_percent_of_the_mean_size": 0.0, "mean_absolute_difference_in_changes_between_members_as_percent_of_their_mean_size": 0.0}, "DD-RSH-CAM against r²SCAN+rVV10": {"on_each_member's_sign": {"agree": 7, "disagree": 0, "too_close_to_tell": 1}, "on_each_pair's_order": {"agree": 16, "disagree": 0, "too_close_to_tell": 12}, "mean_difference": 0.125, "mean_absolute_difference_as_percent_of_the_mean_size": 9.1, "mean_absolute_difference_in_changes_between_members_as_percent_of_their_mean_size": 30.4}}}, {"quantity": "the distance from the guest to its nearest atom at that charge, in Å", "methods_and_checks": ["It is VASP's, in the first supercell, after a search in PBEsol, and wasn't checked against measurement. Each functional relaxes from the last one's structure, and stops once it's predicted to gain under 8 meV more (16 in r²SCAN, after its first step), so distances may be a few hundredths of an Å off its own minimum, or still the last one's."], "members": [{"member": "H", "r²SCAN+rVV10": 1.7}, {"member": "Li", "r²SCAN+rVV10": 2.65}, {"member": "Mg", "note": "At a charge of 0 it has taken one As's site in r²SCAN+rVV10, so the atom without a site is the host's.", "r²SCAN+rVV10": 2.89}, {"member": "Si", "note": "It was also given starting structures that our other runs suggested, which other members may have lacked. At a charge of +2 and 0 it has taken one As's site in r²SCAN+rVV10, so the atom without a site is the host's.", "r²SCAN+rVV10": 2.36}, {"member": "Mn", "note": "It was also given starting structures that our other runs suggested, which other members may have lacked. At a charge of −1 it has taken one As's site in r²SCAN+rVV10, so the atom without a site is the host's.", "r²SCAN+rVV10": 2.82}, {"member": "Ni", "r²SCAN+rVV10": 2.27}, {"member": "Zn", "r²SCAN+rVV10": 2.44}, {"member": "Ru"}, {"member": "Ag", "r²SCAN+rVV10": 2.65}]}]}